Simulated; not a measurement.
{"material": "amorphous Si₅₇C₃₁N₁₂ at 2.736 g/cm³", "family": "covalent amorphous films", "design": {"base": "Si", "second": "C", "second_percent": 31, "third": "N", "third_percent": 12, "fourth": null, "fourth_percent": 0, "packing": 105}, "nominal_atomic_percent": {"C": 31.0, "N": 12.0, "Si": 57.0}, "method": "One cell of this glass, which learned potentials quenched from the melt and DFT then relaxed. One cell's values scatter about the glass's. Springs hindered gas molecules from forming while it was hot, and where there is Si they also hinder any O from bonding to C or H. The density is an input. So fast a quench leaves far more dangling bonds than a real film has, and the composition may really crystallise or unmix. VASP then calculated the cells in r²SCAN+rVV10 at one k-point, without spin. A cell counts as relaxed if no force is over 0.15 eV/Å. A learned potential proposes how the ions follow a strain or a field, and directions in which it slides are pinned. That can leave one cell's modulus a fifth too high. The moduli are Voigt's averages, an upper bound. Neighbours are counted within 0.4 Å of the sum of their covalent radii but not across four-membered rings, and their means are over the atoms other than hydrogen. The mean bond length averages each kind of bond's median, and leaves out bonds to hydrogen. The formation energy is from the elements' crystals and molecules, whose runs had their own cutoff and k-meshes, with no correction. The electrons' responses are plain r²SCAN's. The spectrum is of independent electrons on a finer mesh, with the empty bands raised by HSE06's shift. The index is at 633 nm, from ε∞ in a finite field, with that spectrum's dispersion. A defect's absorption can pull a cell's index below √ε∞.", "check_against_measurements": {"summary": "Against measurements on deposited films, at their measured densities, this method's mean error, and its root-mean-square error in a change, were: Young's modulus 15% high and 31% (9 cases, and 4 with no value); index 31% high and 76% (10 cases, and 7 with no value); dielectric constant κ 4% low and 23% (13 cases, and 1 with no value). Over amorphous materials of all sorts, they were 1% high and 2% for 50 bond lengths, and 1% high and 13% for 53 coordination numbers. The index did no better than predicting no change. No formation energy or thermal conductivity was compared.", "properties": {"Young's modulus": {"bar": "missed, with an error in a change of 31%, against a bar of 22% and 143% for predicting no change", "least_change_taken_as_resolved": "37%"}, "dielectric constant κ": {"bar": "missed, with an error in a change of 23%, against a bar of 15% and 40% for predicting no change", "least_change_taken_as_resolved": "27%"}, "mean bond length": {"bar": "missed, with an error in a change of 2.7% among films, against a bar of 2% and 22% for predicting no change", "least_change_taken_as_resolved": "4%"}, "mean coordination number": {"bar": "missed, with an error in a change of 13% (15% among films), against a bar of 10% and 69% for predicting no change", "least_change_taken_as_resolved": "17%"}}, "failed": {"refractive index": "an error in a change of 76%, against a bar of 3.5% and 18% for predicting no change"}}, "atoms_in_the_cell": {"C": 31, "N": 12, "Si": 57}, "density_g_per_cm3": 2.736, "youngs_modulus_gpa": 240.51, "mean_coordination": 3.88, "mean_bond_length_angstrom": 1.981, "formation_energy_ev_per_atom": -0.079, "pressure_gpa": -7.591, "bulk_modulus_gpa": 124.777, "shear_modulus_gpa": 102.02, "failures": [], "structure_from_the_learned_potential": {"cubic_cell_side_angstrom": 10.913, "positions_angstrom": {"C": [[5.241, 6.531, 9.49], [4.004, 8.044, 3.335], [2.802, 9.934, 5.47], [6.127, 6.338, 6.544], [10.816, 10.659, 8.463], [6.964, 1.432, 7.543], [6.521, 6.036, 3.569], [7.508, 3.728, 5.556], [5.451, 2.93, 3.267], [6.963, 2.024, 10.785], [10.723, 8.625, 4.096], [10.084, 4.506, 7.169], [6.553, 8.095, 1.167], [7.59, 10.805, 1.539], [2.63, 3.627, 2.325], [4.72, 3.805, 7.45], [9.081, 6.669, 5.211], [5.259, 10.423, 3.362], [7.283, 4.366, 8.698], [3.694, 5.31, 4.688], [9.893, 5.451, 10.148], [4.464, 3.86, 10.264], [7.175, 4.976, 0.758], [9.745, 1.599, 6.252], [8.756, 9.628, 6.531], [7.479, 10.164, 9.451], [10.557, 7.516, 8.016], [10.289, 4.01, 1.674], [1.884, 5.157, 8.637], [4.67, 5.627, 1.66], [9.413, 2.311, 9.31]], "N": [[8.155, 2.607, 2.766], [1.808, 5.53, 0.623], [0.802, 5.71, 3.54], [1.63, 3.88, 5.793], [7.904, 7.361, 8.64], [7.438, 0.756, 4.625], [9.13, 6.622, 2.298], [1.107, 6.503, 6.16], [9.351, 8.425, 10.768], [0.992, 3.058, 10.587], [1.042, 2.325, 7.939], [7.759, 8.822, 3.754]], "Si": [[1.819, 5.436, 5.003], [4.716, 1.177, 2.575], [5.169, 0.764, 7.908], [7.115, 10.424, 3.38], [4.334, 9.285, 4.695], [8.175, 0.568, 6.207], [10.262, 6.306, 6.605], [1.077, 4.699, 2.137], [4.072, 2.626, 8.856], [3.967, 5.169, 8.814], [4.985, 9.073, 2.018], [1.852, 1.977, 9.441], [6.713, 6.135, 8.344], [10.459, 1.455, 8.002], [7.847, 9.341, 0.238], [5.922, 0.672, 0.651], [6.464, 3.785, 10.368], [2.476, 8.467, 9.24], [4.615, 6.355, 3.399], [3.792, 3.586, 3.891], [0.01, 8.882, 0.444], [7.346, 5.693, 5.217], [10.282, 6.782, 3.664], [4.693, 8.223, 8.849], [9.14, 4.157, 8.832], [7.796, 1.214, 9.273], [3.502, 4.483, 0.886], [0.999, 3.964, 7.395], [0.959, 9.556, 5.443], [8.972, 8.585, 4.977], [10.246, 2.555, 0.218], [2.41, 1.808, 2.734], [1.154, 10.465, 9.726], [5.599, 8.259, 6.642], [0.221, 1.025, 2.832], [0.428, 9.591, 2.605], [9.081, 5.312, 1.034], [1.438, 6.891, 7.88], [10.488, 9.321, 7.354], [9.45, 7.217, 9.459], [7.574, 8.969, 7.899], [2.697, 8.686, 2.101], [0.87, 4.805, 10.183], [3.351, 0.464, 6.383], [6.163, 4.611, 2.325], [2.261, 2.283, 5.359], [6.612, 3.311, 7.251], [7.534, 7.408, 2.686], [9.785, 3.051, 3.218], [5.585, 10.199, 9.653], [0.288, 0.901, 5.203], [9.388, 3.389, 5.731], [4.492, 5.365, 6.448], [1.864, 7.378, 0.363], [5.869, 6.467, 0.412], [7.067, 2.457, 4.138], [8.243, 1.631, 1.273]]}}, "structure_relaxed_by_dft": {"cubic_cell_side_angstrom": 10.913, "positions_angstrom": {"C": [[5.216, 6.515, 9.497], [4.002, 8.051, 3.346], [2.821, 9.927, 5.522], [6.127, 6.35, 6.548], [10.882, 10.666, 8.436], [6.983, 1.426, 7.531], [6.506, 6.039, 3.571], [7.499, 3.737, 5.557], [5.443, 2.923, 3.266], [6.964, 2.021, 10.778], [10.732, 8.64, 4.101], [10.079, 4.515, 7.178], [6.542, 8.101, 1.163], [7.576, 10.808, 1.539], [2.618, 3.63, 2.314], [4.726, 3.775, 7.414], [9.085, 6.667, 5.204], [5.259, 10.415, 3.381], [7.273, 4.356, 8.689], [3.678, 5.309, 4.677], [9.886, 5.444, 10.149], [4.47, 3.844, 10.264], [7.182, 4.974, 0.753], [9.757, 1.598, 6.25], [8.782, 9.625, 6.537], [7.509, 10.166, 9.444], [10.574, 7.516, 8.032], [10.288, 4.026, 1.681], [1.874, 5.157, 8.652], [4.657, 5.639, 1.658], [9.417, 2.303, 9.32]], "N": [[8.149, 2.612, 2.763], [1.806, 5.531, 0.617], [0.797, 5.717, 3.542], [1.609, 3.886, 5.794], [7.898, 7.354, 8.647], [7.439, 0.76, 4.622], [9.113, 6.621, 2.303], [1.112, 6.505, 6.163], [9.347, 8.419, 10.766], [0.956, 3.044, 10.572], [1.057, 2.351, 7.953], [7.75, 8.821, 3.76]], "Si": [[1.817, 5.443, 4.998], [4.723, 1.167, 2.581], [5.201, 0.778, 7.903], [7.115, 10.424, 3.382], [4.356, 9.272, 4.721], [8.189, 0.564, 6.207], [10.264, 6.317, 6.611], [1.074, 4.713, 2.135], [4.075, 2.633, 8.845], [3.949, 5.174, 8.784], [4.98, 9.059, 2.023], [1.873, 1.98, 9.454], [6.697, 6.127, 8.344], [10.479, 1.456, 7.999], [7.842, 9.334, 0.238], [5.921, 0.66, 0.633], [6.462, 3.786, 10.359], [2.5, 8.457, 9.234], [4.598, 6.353, 3.401], [3.777, 3.597, 3.882], [0.001, 8.886, 0.442], [7.338, 5.7, 5.225], [10.276, 6.785, 3.666], [4.703, 8.209, 8.833], [9.124, 4.158, 8.831], [7.814, 1.212, 9.262], [3.507, 4.483, 0.874], [0.991, 3.989, 7.409], [0.972, 9.544, 5.444], [8.97, 8.582, 4.98], [10.238, 2.545, 0.213], [2.405, 1.82, 2.704], [1.19, 10.439, 9.753], [5.642, 8.257, 6.652], [0.228, 1.018, 2.826], [0.392, 9.582, 2.59], [9.078, 5.321, 1.032], [1.469, 6.885, 7.876], [10.515, 9.312, 7.352], [9.448, 7.199, 9.457], [7.598, 8.968, 7.892], [2.689, 8.688, 2.097], [0.848, 4.804, 10.178], [3.355, 0.491, 6.413], [6.159, 4.628, 2.31], [2.237, 2.28, 5.415], [6.595, 3.307, 7.238], [7.519, 7.405, 2.689], [9.775, 3.067, 3.211], [5.602, 10.19, 9.628], [0.308, 0.902, 5.21], [9.374, 3.387, 5.77], [4.441, 5.399, 6.471], [1.856, 7.374, 0.359], [5.861, 6.459, 0.409], [7.06, 2.465, 4.149], [8.244, 1.638, 1.258]]}}, "run_times": ["melt and quenches on learned NEPs in LAMMPS, and an anneal on PET-MAD-S 1.6, 6 runs (100 atoms): 3,554 to 6,326 s each on 4 vCPUs (AMD EPYC).", "r²SCAN+rVV10 relaxation in VASP, 6 runs (100 atoms): 201 to 1,273 s each on 16 vCPUs (AMD EPYC, Intel Xeon).", "r²SCAN response to a field in VASP, with no result: 95 s on 16 vCPUs (AMD EPYC).", "r²SCAN+rVV10 elastic constants in VASP, 6 runs (100 atoms): 539 to 1,084 s each on 16 vCPUs (AMD EPYC, Intel Xeon).", "HSE06 levels in VASP, 4 runs (100 atoms): 55 to 92 s each on 16 vCPUs (AMD EPYC, Intel Xeon).", "r²SCAN optical spectrum in VASP, 4 runs (100 atoms): 323 to 601 s each on 16 vCPUs (AMD EPYC).", "r²SCAN response to a field in VASP, 3 runs (100 atoms): 1,208 to 1,688 s each on 16 vCPUs (AMD EPYC).", "r²SCAN+rVV10 force constants in VASP, 3 runs (100 atoms): 377 to 664 s each on 16 vCPUs (AMD EPYC, Intel Xeon)."]}